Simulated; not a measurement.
{"formula": "AgGaGeTe4", "space_group": "I-4", "property": "orbital make-up of the electronic states", "method": {"name": "r²SCAN+rVV10, with Löwdin's projections of the states", "program": "our DFT code", "known_error": "In our tests on 61 crystals, our DFT code and VASP agreed within 0.05 eV on a centre and 1 point on a share nine times in ten, but another choice of orbitals often changes a share by 10 to 60% of itself, and typically moves a centre by 0.1 eV, or by 0.3 for an early metal's d and 0.7 for a metal's p."}, "notes": ["Our DFT code projects the states on free atoms' orbitals, made orthogonal by Löwdin's method, and our own script averages over energy, so counts and shares are approximate.", "A shell's centre is the mean energy of the middle 80% of its filled states, over all its element's atoms, and its marks are the means around their 10% and 90% points. Its count includes its share of the bonds, so a formally empty shell has one too.", "Energies are from the valence-band top, and states are counted down to −12 eV, or −17 for Ga 4s, Ga 4p, Ge 4s, Ge 4p, Te 5s and Te 5p. A shell may have gaps between its marks, so its centre is a mean and needn't be a level. Weight in a distant band can pull a mark far out, and the centre too.", "The shares of the highest filled and the lowest empty state are means over any states that are degenerate with them. Those within 0.3 eV can differ, since a flatter band nearby can outweigh that state.", "The rest of the states lies in shells that aren't named, such as most elements' outer s, or in no orbital, as between the atoms. Most metals' empty p shells aren't projected on, so their neighbours' counts and shares take in part of that weight.", "These states are calculated without spin–orbit coupling, which would split Te 5p.", "The remaining notes are on the crystal's structure and ground state.", "r²SCAN+rVV10 puts Cu's and Ag's filled d levels too high, so such a compound's gap is typically 0.6 to 1.1 eV too narrow, and can close.", "With spin–orbit coupling a gap in r²SCAN+rVV10 is usually too narrow, so it needn't be nearer the real one than the gap without."], "structure": {"cell": {"a": 6.094, "c": 11.597}, "sites": [["Ag", "2a", 0, 0, 0], ["Ga", "2c", 0, 0.5, 0.25], ["Ge", "2b", 0, 0, 0.5], ["Te", "8g", 0.2214, 0.2551, 0.6379]], "relaxed_in": "r²SCAN+rVV10", "starting_structure": "a calculated one, made by putting other elements into a structure from the Materials Project or the Crystallography Open Database and relaxing it with the learned potential PET-OMat"}, "values": {"filled_shells": {"Ag 4d": {"electrons_per_atom": 9.9, "centre_eV": -3.89, "lower_mark_eV": -4.5, "upper_mark_eV": -2.2}, "Ga 4s": {"electrons_per_atom": 1.2, "centre_eV": -7.09, "lower_mark_eV": -11.9, "upper_mark_eV": -4.3}, "Ga 4p": {"electrons_per_atom": 1.9, "centre_eV": null, "lower_mark_eV": null, "upper_mark_eV": -1.5}, "Ge 4s": {"electrons_per_atom": 1.4, "centre_eV": -9.39, "lower_mark_eV": -12.6, "upper_mark_eV": -5.9}, "Ge 4p": {"electrons_per_atom": 2.5, "centre_eV": null, "lower_mark_eV": null, "upper_mark_eV": -1.7}, "Te 5s": {"electrons_per_atom": 1.8, "centre_eV": -11.07, "lower_mark_eV": -12.5, "upper_mark_eV": -5.6}, "Te 5p": {"electrons_per_atom": 4.3, "centre_eV": -2.57, "lower_mark_eV": -5.6, "upper_mark_eV": -0.6}}, "shares_within_0.3_eV_of_the_valence_band_top_percent": {"Te 5p": 84, "Ag 4d": 8, "Ge 4p": 2, "Te 5s": 1, "Ga 4p": 1, "the rest": 3}, "shares_within_0.3_eV_of_the_conduction_band_bottom_percent": {"Te 5p": 60, "Ge 4s": 23, "Ga 4p": 6, "Ag 4d": 2, "Ge 4p": 1, "Te 5s": 1, "the rest": 7}, "shares_of_the_highest_filled_state_percent": {"Te 5p": 86, "Ag 4d": 8, "Te 5s": 1, "Ge 4p": 1, "Ga 4p": 1, "the rest": 3}, "shares_of_the_lowest_empty_state_percent": {"Te 5p": 58, "Ge 4s": 24, "Ga 4p": 7, "Ag 4d": 3, "Te 5s": 1, "the rest": 8}}, "ground_state": {"method": "r²SCAN+rVV10", "program": "our DFT code", "energy_above_hull_meV_per_atom": 0, "magnetic_order": "none"}, "notes_on_the_results": {"notes": ["Part of Ga 4p lies far down, among the s bands, which pull its lower mark down to −11.6 eV, and can pull its centre too, which comes out at −4.77 eV, so neither is given as a value.", "Part of Ge 4p lies far down, among the s bands, which pull its lower mark down to −11.3 eV, and can pull its centre too, which comes out at −4.60 eV, so neither is given as a value."]}, "run_times": {"this_property": ["Our DFT code, r²SCAN+rVV10 single point with density of states (7 atoms, 6×6×6 k-mesh, 11×11×11 k-mesh for the density of states): 31 s on 16 vCPUs (AMD EPYC)."]}}